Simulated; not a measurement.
{"formula": "MgAg5Au5", "space_group": "P-1", "property": "relaxed structure and formation energy", "method": {"name": "r²SCAN", "program": "dft", "known_error": "On alloys and other crystals with few anions or none in our tests, it missed measured formation enthalpies by 0.05 eV per atom and volumes by 1.5% on average. Its competing phases and elements may have used any of our builds. Put on one zero, their energies agreed within 0.13 meV per atom in nine of ten, but about one magnetic run in fifty ended in another state."}, "notes": ["A learned potential took the relaxation's first steps, and DFT finished it. No distortion of lower symmetry was looked for, except any that an order of spins or orbitals brings, so the crystal may be unstable against one.", "The values with spin–orbit coupling rest on a further run, with no atom moved. All the others leave it out.", "The hull is built from a list of measured and predicted phases of these elements, in the same method. Most of those were relaxed by a learned potential and then loosely by DFT, which in a few left the potential's cell as it was.", "In our tests the cohesive energies of 22 transition metals missed by 0.4 eV per atom on average, and a compound carries its elements' errors in proportion.", "The states at the Fermi level are averaged over about 0.1 eV.", "A label such as Ag1 counts that element's sites, in the structure's order.", "The formation energy is relative to hcp Mg, fcc Ag and fcc Au.", "Our list of phases has no other structure of this formula, so none was compared."], "values": {"formation_energy_eV_per_atom": -0.089, "energy_above_hull_meV_per_atom": 99, "cohesive_energy_eV_per_atom": 3.1, "band_gap_eV": 0.0, "states_at_fermi_level_per_eV_per_atom": 0.24, "unenhanced_sommerfeld_coefficient_mJ_per_K2_per_mol_of_atoms": 0.58, "density_g_per_cm3": 12.83, "volume_Å3_per_atom": 18.22, "magnetic_order": "none", "formation_energy_with_spin_orbit_eV_per_atom": -0.09, "band_gap_with_spin_orbit_eV": 0.0, "states_at_fermi_level_with_spin_orbit_per_eV_per_atom": 0.26, "dimensions_of_bonding": 3, "is_polar": false, "nearest_neighbours_Å": {"Ag–Au": 2.78, "Au–Au": 2.78, "Mg–Au": 2.79, "Ag–Ag": 2.81}, "neighbours": {"Mg": "6 Au (2 at 2.79, 2 at 2.80 and 2 at 2.84 Å) and 6 Ag (2 at 2.83, 2 at 2.93 and 2 at 2.97 Å) [cuboctahedron]", "Ag1": "6 Au (2 at 2.78, 2 at 2.98 and 2 at 3.56 Å), 4 Ag (2 at 2.81 and 2 at 2.97 Å) and 2 Mg at 2.83 Å", "Ag2": "5 Ag at 2.81 to 3.06 Å, 5 Au at 2.83 to 3.11 Å and 1 Mg at 2.97 Å", "Ag3": "4 Ag at 2.82 to 3.06 Å, 6 Au at 2.84 to 3.13 Å and 1 Mg at 2.93 Å", "Au1": "4 Au (2 at 2.78 and 2 at 2.87 Å), 2 Mg at 2.79 Å and 6 Ag (2 at 2.91, 2 at 2.98 and 2 at 3.56 Å)", "Au2": "1 Mg at 2.80 Å, 4 Au (2 at 2.82, 1 at 2.85 and 1 at 2.87 Å) and 6 Ag at 2.86 to 3.13 Å", "Au3": "4 Au (1 at 2.78, 2 at 2.82 and 1 at 2.85 Å), 5 Ag at 2.78 to 2.89 Å and 1 Mg at 2.84 Å"}, "lowest_mixture_of_other_formulas": [{"formula": "Ag3Au", "space_group": "Pm-3m", "share_of_atoms": 0.509, "formation_energy_eV_per_atom": -0.059, "structure_is_from": "the Materials Project"}, {"formula": "MgAu3", "space_group": "Cmcm", "share_of_atoms": 0.364, "formation_energy_eV_per_atom": -0.408, "structure_is_from": "the Materials Project"}, {"formula": "Ag4Au3", "space_group": "Immm", "share_of_atoms": 0.127, "formation_energy_eV_per_atom": -0.074, "structure_is_from": "Alexandria"}], "energy_above_that_mixture_meV_per_atom": 99}, "structure": {"cell": {"a": 5.589, "b": 5.657, "c": 6.749, "alpha": 76.35, "beta": 78.16, "gamma": 78.65}, "sites": [["Mg", "1a", 0, 0, 0], ["Ag", "1c", 0, 0.5, 0], ["Ag", "2i", 0.1448, 0.154, 0.3445], ["Ag", "2i", 0.3615, 0.7737, 0.6914], ["Au", "1d", 0.5, 0, 0], ["Au", "2i", 0.2332, 0.6525, 0.3004], ["Au", "2i", 0.2834, 0.2981, 0.673]], "relaxed_in": "r²SCAN", "before_relaxation": {"source": "a calculated one from the Alexandria database", "space_group": "P-1", "cell": {"a": 5.653, "b": 5.74, "c": 6.794, "alpha": 76.52, "beta": 78.04, "gamma": 78.11}, "sites": [["Mg", "1a", 0, 0, 0], ["Ag", "1c", 0, 0.5, 0], ["Ag", "2i", 0.146, 0.1517, 0.3458], ["Ag", "2i", 0.3604, 0.7714, 0.6937], ["Au", "1d", 0.5, 0, 0], ["Au", "2i", 0.2322, 0.6508, 0.3004], ["Au", "2i", 0.2859, 0.2961, 0.6725]]}}, "notes_on_the_results": {"notes": ["No lower state came from starting with parallel spins."]}, "run_times": {"relaxation_and_ground_state": ["The learned potential PET-MAD, first guess at the structure, which DFT may not use (11 atoms): 14 s on 4 vCPUs (Intel Xeon).", "r²SCAN single point (11 atoms, 48 k-points, spin-polarised): 36 s on 4 vCPUs (Intel Xeon).", "r²SCAN single point, 4 runs (11 atoms): from 11 s (192 k-points, light settings) to 29 s (486 k-points) on 16 vCPUs, summing to 72 s.", "r²SCAN relaxation, 2 runs (11 atoms, 5 steps): 18 s (224 k-points) and 64 s (486 k-points) on 16 vCPUs.", "r²SCAN single point with band energies (11 atoms, 245 k-points, bands at 580 k-points): 51 s on 16 vCPUs (Intel Xeon).", "r²SCAN single point with density of states (11 atoms, 108 k-points, 864-point k-mesh for the density of states): 22 s on 16 vCPUs (Intel Xeon).", "r²SCAN+SOC single point with density of states (11 atoms, 108 k-points, 864-point k-mesh for the density of states): 1.7 min on 16 vCPUs (Intel Xeon).", "Together these used 91 vCPU-minutes."]}}